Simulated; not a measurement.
{"series": "Responses to fields and strains: ZrO2 with 2 Sn on cation sites and n uncompensated anion vacancies, in a cell of 32 formula units, stress-free", "what_changes": "the number n", "about": "These values are gathered from the members' own records, and the series may have further members that aren't given here. A pair of members is compared in the methods that have both. The methods disagree on it if two put it in opposite orders, each by more than any stated margin, and it's otherwise too close to tell if one is within that margin. Signs are counted likewise. A percentage is null where the mean size is within the margin. Agreement between methods doesn't show that they're right.", "quantities": [{"quantity": "the polar phase's mean static permittivity", "methods_and_checks": ["DFT, for one domain at 0 K, from structures that the learned potential PET-MAD proposed. Each functional has its own relaxations. Against measurements, the static permittivity of stress-free cells in r²SCAN+rVV10 had errors of −31 to +145% (8 values) in HfO2 and its alloys and −11 to +27% (6 values) in ZrO2 and its alloys."], "members": [{"member": "n = 0 (Zr30Sn2O64)", "r²SCAN+rVV10": 25.0, "r²SCAN": 26.0, "PBEsol": 26.2, "LDA": 24.3, "HSE06": 24.8}, {"member": "n = 1 (Zr30Sn2O63)", "r²SCAN+rVV10": 25.6, "r²SCAN": 26.5, "PBEsol": 27.0, "LDA": 25.2, "HSE06": 25.5}, {"member": "n = 2 (Zr30Sn2O62)", "r²SCAN+rVV10": 26.0, "r²SCAN": 26.8, "PBEsol": 27.4, "LDA": 25.7, "HSE06": 25.8}], "agreement": {"margin": 0.3, "all methods": {"on_each_member's_sign": {"agree": 3, "disagree": 0}, "on_each_pair's_order": {"agree": 2, "disagree": 0, "too_close_to_tell": 1}}, "r²SCAN against r²SCAN+rVV10": {"on_each_member's_sign": {"agree": 3, "disagree": 0}, "on_each_pair's_order": {"agree": 2, "disagree": 0, "too_close_to_tell": 1}, "mean_difference": 0.9, "mean_absolute_difference_as_percent_of_the_mean_size": 3.5, "mean_absolute_difference_in_changes_between_members_as_percent_of_their_mean_size": 20.0}, "PBEsol against r²SCAN+rVV10": {"on_each_member's_sign": {"agree": 3, "disagree": 0}, "on_each_pair's_order": {"agree": 3, "disagree": 0}, "mean_difference": 1.33, "mean_absolute_difference_as_percent_of_the_mean_size": 5.2, "mean_absolute_difference_in_changes_between_members_as_percent_of_their_mean_size": 20.0}, "LDA against r²SCAN+rVV10": {"on_each_member's_sign": {"agree": 3, "disagree": 0}, "on_each_pair's_order": {"agree": 3, "disagree": 0}, "mean_difference": -0.467, "mean_absolute_difference_as_percent_of_the_mean_size": 1.8, "mean_absolute_difference_in_changes_between_members_as_percent_of_their_mean_size": 40.0}, "HSE06 against r²SCAN+rVV10": {"on_each_member's_sign": {"agree": 3, "disagree": 0}, "on_each_pair's_order": {"agree": 2, "disagree": 0, "too_close_to_tell": 1}, "mean_difference": -0.167, "mean_absolute_difference_as_percent_of_the_mean_size": 0.7, "mean_absolute_difference_in_changes_between_members_as_percent_of_their_mean_size": 10.0}}}, {"quantity": "the polar phase's e33, in C/m²", "methods_and_checks": ["DFT, for one domain at 0 K, from structures that the learned potential PET-MAD proposed. Each functional has its own relaxations. Signs are for an axis along the polarisation, as counted from the fluorite structure. This quantity wasn't checked against measurements in HfO2 or ZrO2."], "members": [{"member": "n = 0 (Zr30Sn2O64)", "r²SCAN+rVV10": -2.04, "r²SCAN": -2.02, "PBEsol": -1.87, "LDA": -1.97, "HSE06": -1.89}, {"member": "n = 1 (Zr30Sn2O63)", "r²SCAN+rVV10": -1.67, "r²SCAN": -1.49, "PBEsol": -1.54, "LDA": -1.75, "HSE06": -1.37}, {"member": "n = 2 (Zr30Sn2O62)", "r²SCAN+rVV10": -1.38, "r²SCAN": -1.15, "PBEsol": -1.29, "LDA": -1.56, "HSE06": -1.07}], "agreement": {"margin": 0.015, "all methods": {"on_each_member's_sign": {"agree": 3, "disagree": 0}, "on_each_pair's_order": {"agree": 3, "disagree": 0}}, "r²SCAN against r²SCAN+rVV10": {"on_each_member's_sign": {"agree": 3, "disagree": 0}, "on_each_pair's_order": {"agree": 3, "disagree": 0}, "mean_difference": 0.143, "mean_absolute_difference_as_percent_of_the_mean_size": 8.4, "mean_absolute_difference_in_changes_between_members_as_percent_of_their_mean_size": 31.8}, "PBEsol against r²SCAN+rVV10": {"on_each_member's_sign": {"agree": 3, "disagree": 0}, "on_each_pair's_order": {"agree": 3, "disagree": 0}, "mean_difference": 0.13, "mean_absolute_difference_as_percent_of_the_mean_size": 7.7, "mean_absolute_difference_in_changes_between_members_as_percent_of_their_mean_size": 12.1}, "LDA against r²SCAN+rVV10": {"on_each_member's_sign": {"agree": 3, "disagree": 0}, "on_each_pair's_order": {"agree": 3, "disagree": 0}, "mean_difference": -0.0633, "mean_absolute_difference_as_percent_of_the_mean_size": 6.5, "mean_absolute_difference_in_changes_between_members_as_percent_of_their_mean_size": 37.9}, "HSE06 against r²SCAN+rVV10": {"on_each_member's_sign": {"agree": 3, "disagree": 0}, "on_each_pair's_order": {"agree": 3, "disagree": 0}, "mean_difference": 0.253, "mean_absolute_difference_as_percent_of_the_mean_size": 14.9, "mean_absolute_difference_in_changes_between_members_as_percent_of_their_mean_size": 24.2}}}, {"quantity": "the polar phase's d33 with its plane clamped, in pm/V", "methods_and_checks": ["DFT, for one domain at 0 K, from structures that the learned potential PET-MAD proposed. Each functional has its own relaxations. Signs are for an axis along the polarisation, as counted from the fluorite structure. This quantity wasn't checked against measurements in HfO2 or ZrO2."], "members": [{"member": "n = 0 (Zr30Sn2O64)", "r²SCAN+rVV10": -5.62, "r²SCAN": -5.58, "PBEsol": -5.3, "LDA": -5.35, "HSE06": -5.0}, {"member": "n = 1 (Zr30Sn2O63)", "r²SCAN+rVV10": -4.7, "r²SCAN": -4.19, "PBEsol": -4.5, "LDA": -4.92, "HSE06": -3.7}, {"member": "n = 2 (Zr30Sn2O62)", "r²SCAN+rVV10": -3.96, "r²SCAN": -3.27, "PBEsol": -3.87, "LDA": -4.56, "HSE06": -2.95}], "agreement": {"margin": 0.05, "all methods": {"on_each_member's_sign": {"agree": 3, "disagree": 0}, "on_each_pair's_order": {"agree": 3, "disagree": 0}}, "r²SCAN against r²SCAN+rVV10": {"on_each_member's_sign": {"agree": 3, "disagree": 0}, "on_each_pair's_order": {"agree": 3, "disagree": 0}, "mean_difference": 0.413, "mean_absolute_difference_as_percent_of_the_mean_size": 8.7, "mean_absolute_difference_in_changes_between_members_as_percent_of_their_mean_size": 39.2}, "PBEsol against r²SCAN+rVV10": {"on_each_member's_sign": {"agree": 3, "disagree": 0}, "on_each_pair's_order": {"agree": 3, "disagree": 0}, "mean_difference": 0.203, "mean_absolute_difference_as_percent_of_the_mean_size": 4.3, "mean_absolute_difference_in_changes_between_members_as_percent_of_their_mean_size": 13.9}, "LDA against r²SCAN+rVV10": {"on_each_member's_sign": {"agree": 3, "disagree": 0}, "on_each_pair's_order": {"agree": 3, "disagree": 0}, "mean_difference": -0.183, "mean_absolute_difference_as_percent_of_the_mean_size": 7.6, "mean_absolute_difference_in_changes_between_members_as_percent_of_their_mean_size": 52.4}, "HSE06 against r²SCAN+rVV10": {"on_each_member's_sign": {"agree": 3, "disagree": 0}, "on_each_pair's_order": {"agree": 3, "disagree": 0}, "mean_difference": 0.877, "mean_absolute_difference_as_percent_of_the_mean_size": 18.4, "mean_absolute_difference_in_changes_between_members_as_percent_of_their_mean_size": 23.5}}}, {"quantity": "the tetragonal phase's mean static permittivity", "methods_and_checks": ["DFT, for one domain at 0 K, from structures that the learned potential PET-MAD proposed. Each functional has its own relaxations. Against measurements, the static permittivity of stress-free cells in r²SCAN+rVV10 had errors of −31 to +145% (8 values) in HfO2 and its alloys and −11 to +27% (6 values) in ZrO2 and its alloys."], "members": [{"member": "n = 0 (Zr30Sn2O64)", "r²SCAN+rVV10": 52.2, "r²SCAN": 61.2, "PBEsol": 59.3, "LDA": 47.4, "HSE06": 59.0}, {"member": "n = 1 (Zr30Sn2O63)", "note": "In HSE06 the tetragonal cell has distorted with the cell's own period, and only 69% of the Hf and Zr that could have eight bonds keep them. That can halve its permittivity. The other methods are in a less distorted form.", "r²SCAN+rVV10": 48.0, "r²SCAN": 53.9, "PBEsol": 51.8, "LDA": 40.9, "HSE06": 38.0}, {"member": "n = 2 (Zr30Sn2O62)", "r²SCAN+rVV10": 42.4, "r²SCAN": 45.0, "PBEsol": 43.7, "LDA": 39.7, "HSE06": 41.8}], "agreement": {"margin": 0.5, "all methods": {"on_each_member's_sign": {"agree": 3, "disagree": 0}, "on_each_pair's_order": {"agree": 2, "disagree": 1}}, "r²SCAN against r²SCAN+rVV10": {"on_each_member's_sign": {"agree": 3, "disagree": 0}, "on_each_pair's_order": {"agree": 3, "disagree": 0}, "mean_difference": 5.83, "mean_absolute_difference_as_percent_of_the_mean_size": 12.3, "mean_absolute_difference_in_changes_between_members_as_percent_of_their_mean_size": 65.3}, "PBEsol against r²SCAN+rVV10": {"on_each_member's_sign": {"agree": 3, "disagree": 0}, "on_each_pair's_order": {"agree": 3, "disagree": 0}, "mean_difference": 4.07, "mean_absolute_difference_as_percent_of_the_mean_size": 8.6, "mean_absolute_difference_in_changes_between_members_as_percent_of_their_mean_size": 59.2}, "LDA against r²SCAN+rVV10": {"on_each_member's_sign": {"agree": 3, "disagree": 0}, "on_each_pair's_order": {"agree": 3, "disagree": 0}, "mean_difference": -4.87, "mean_absolute_difference_as_percent_of_the_mean_size": 10.2, "mean_absolute_difference_in_changes_between_members_as_percent_of_their_mean_size": 44.9}, "HSE06 against r²SCAN+rVV10": {"on_each_member's_sign": {"agree": 3, "disagree": 0}, "on_each_pair's_order": {"agree": 2, "disagree": 1}, "mean_difference": -1.27, "mean_absolute_difference_as_percent_of_the_mean_size": 12.2, "mean_absolute_difference_in_changes_between_members_as_percent_of_their_mean_size": 171.4}}}, {"quantity": "the monoclinic phase's mean static permittivity", "methods_and_checks": ["DFT, for one domain at 0 K, from structures that the learned potential PET-MAD proposed. Each functional has its own relaxations. Against measurements, the static permittivity of stress-free cells in r²SCAN+rVV10 had errors of −31 to +145% (8 values) in HfO2 and its alloys and −11 to +27% (6 values) in ZrO2 and its alloys."], "members": [{"member": "n = 0 (Zr30Sn2O64)", "r²SCAN+rVV10": 19.5, "r²SCAN": 20.0, "PBEsol": 20.4, "LDA": 19.2, "HSE06": 19.3}, {"member": "n = 1 (Zr30Sn2O63)", "r²SCAN+rVV10": 20.4, "r²SCAN": 20.7, "PBEsol": 21.4, "LDA": 20.3, "HSE06": 19.9}, {"member": "n = 2 (Zr30Sn2O62)", "r²SCAN+rVV10": 21.2, "r²SCAN": 21.5, "PBEsol": 22.1, "LDA": 20.9, "HSE06": 20.7}], "agreement": {"margin": 0.2, "all methods": {"on_each_member's_sign": {"agree": 3, "disagree": 0}, "on_each_pair's_order": {"agree": 3, "disagree": 0}}, "r²SCAN against r²SCAN+rVV10": {"on_each_member's_sign": {"agree": 3, "disagree": 0}, "on_each_pair's_order": {"agree": 3, "disagree": 0}, "mean_difference": 0.367, "mean_absolute_difference_as_percent_of_the_mean_size": 1.8, "mean_absolute_difference_in_changes_between_members_as_percent_of_their_mean_size": 11.8}, "PBEsol against r²SCAN+rVV10": {"on_each_member's_sign": {"agree": 3, "disagree": 0}, "on_each_pair's_order": {"agree": 3, "disagree": 0}, "mean_difference": 0.933, "mean_absolute_difference_as_percent_of_the_mean_size": 4.6, "mean_absolute_difference_in_changes_between_members_as_percent_of_their_mean_size": 5.9}, "LDA against r²SCAN+rVV10": {"on_each_member's_sign": {"agree": 3, "disagree": 0}, "on_each_pair's_order": {"agree": 3, "disagree": 0}, "mean_difference": -0.233, "mean_absolute_difference_as_percent_of_the_mean_size": 1.1, "mean_absolute_difference_in_changes_between_members_as_percent_of_their_mean_size": 11.8}, "HSE06 against r²SCAN+rVV10": {"on_each_member's_sign": {"agree": 3, "disagree": 0}, "on_each_pair's_order": {"agree": 3, "disagree": 0}, "mean_difference": -0.4, "mean_absolute_difference_as_percent_of_the_mean_size": 2.0, "mean_absolute_difference_in_changes_between_members_as_percent_of_their_mean_size": 17.6}}}]}